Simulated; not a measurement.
{"formula": "In2NpBr6", "space_group": "P2_1/c", "property": "electric field gradients and quadrupole couplings", "method": {"name": "r²SCAN+U (U = 1 eV on Np)", "program": "dft", "known_error": "In our tests on 74 crystals, none a known magnet or with a U, 83 quadrupole couplings lay typically 10% from the measured ones, but small ones can be far off, and in four salts with nearly degenerate d orbitals Fe's Mössbauer splittings were mostly 1.6 to 3 times too large."}, "notes": ["The gradients are for atoms at rest. Vzz is the tensor's principal value of largest size. A coupling is the size of eQVzz/h, for the isotope's tabulated quadrupole moment Q (Stone, IAEA, INDC(NDS)-0833, 2021). A site's number counts its element's sites in the structure's order.", "Spin–orbit coupling is left out, which can move the gradients at and beside In and Np. In our tests it moved some heavy elements' by next to nothing, and Bi's in Bi₂Se₃ by over half.", "The gradients are those of the magnetic state, whose order, uneven filling of the orbitals or slight distortion can give a site a gradient or an asymmetry that the structure's symmetry forbids. Where it makes a site's atoms differ, the largest is given. An NQR line leaves out the hyperfine field of that order, which would split it.", "The remaining notes are on the crystal's structure and ground state.", "The ground state's moments on neptunium are the spins alone, without the orbital moments that spin–orbit coupling brings. The real moments on neptunium, and their order, may be quite different, or they may vanish.", "r²SCAN+U can choose the wrong magnetic order, or give one to a crystal that really has none."], "caution": "Some of these results are doubtful; see the notes after them.", "values": {"sites": {"In": {"Vzz_1e21_V_per_m2": 0.91, "asymmetry": 0.8, "isotope": "115In", "quadrupole_coupling_size_MHz": 17.1, "highest_NQR_line_MHz": 2.69}, "Np": {"Vzz_1e21_V_per_m2": null}, "Br1": {"Vzz_1e21_V_per_m2": -7.98, "asymmetry": 0.61, "Vzz_axis": "at 86° to its shortest bond (to Np)", "isotope": "79Br", "quadrupole_coupling_size_MHz": 59.6, "highest_NQR_line_MHz": 31.6}, "Br2": {"Vzz_1e21_V_per_m2": 8.98, "asymmetry": 0.99, "isotope": "79Br", "quadrupole_coupling_size_MHz": 67.1, "highest_NQR_line_MHz": 38.6}, "Br3": {"Vzz_1e21_V_per_m2": 5.93, "asymmetry": 0.8, "Vzz_axis": "at 12° to its shortest bond (to Np)", "isotope": "79Br", "quadrupole_coupling_size_MHz": 44.3, "highest_NQR_line_MHz": 24.4}}}, "structure": {"cell": {"a": 7.472, "b": 8.462, "c": 12.601, "beta": 123.89}, "sites": [["In", "4e", 0.2851, 0.0988, 0.7618], ["Np", "2a", 0, 0, 0], ["Br", "4e", 0.1479, 0.0299, 0.2556], ["Br", "4e", 0.2278, 0.7209, 0.0546], ["Br", "4e", 0.3547, 0.1692, 0.0428]], "relaxed_in": "r²SCAN+U (U = 1 eV on Np)", "starting_structure": "a calculated one from the Open Quantum Materials Database"}, "ground_state": {"method": "r²SCAN+U", "program": "dft", "energy_above_hull_meV_per_atom": 97, "magnetic_order": "ferromagnetic", "kind_of_order_is_decided_in_this_method": false}, "notes_on_the_results": {"notes": ["In 10²¹ V/m², Vzz comes out as +3.72 (asymmetry 0.36) at Np. That isn't given as a value, since the f shell may be partly filled, and this calculation can't be relied on for which of its orbitals are filled.", "By Löwdin's projections, Br1's p orbital along the axis of Vzz holds 1.83 electrons, and the two across it 1.73 each on average; Br2's p orbital along the axis of Vzz holds 1.69 electrons, and the two across it 1.81 each on average; Br3's p orbital along the axis of Vzz holds 1.71 electrons, and the two across it 1.79 each on average. These counts move charge from anions to cations, so they compare only between sites with like neighbours, and to about 0.03 electron. In our tests an imbalance of under 0.2 electron followed the gradient poorly.", "Where the asymmetry is near 1, Vzz's sign and axis say little.", "The remaining notes are on the crystal's structure and ground state.", "The magnetic order is undecided, since the lowest states are too close to rank with confidence. The spins lie 7.5 Å or more apart and hardly couple, so they would be paramagnetic at all but the lowest temperatures.", "The gap depends on the order: in r²SCAN+U and on the same k-points, another state, with opposed spins and no net moment, has a gap that is 0.07 eV wider.", "The electrons with a U may settle in several states, and this is the lowest that a search found in this cell."]}, "run_times": {"this_property": ["r²SCAN+U single point with electric field gradients (18 atoms, 72 k-points, spin-polarised): 96 s on 16 vCPUs (Intel Xeon).", "r²SCAN+U single point (18 atoms, 72 k-points, spin-polarised): 1.8 min on 16 vCPUs (Intel Xeon).", "Together these used 54 vCPU-minutes."]}}